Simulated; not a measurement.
{"formula": "Cu2NiO3", "space_group": "Pmmn", "property": "magnetic ground state among collinear orders", "method": {"name": "r²SCAN+U (U = 2.4 eV on Ni)", "program": "dft", "known_error": "On oxides and halides with a U in our tests, it told rightly whether a magnet has a net moment or is an antiferromagnet in 158 of 184, missed measured ordered moments by 0.3 μB on average, and gave an order to 10 of 11 that really have none. Its competing phases and elements may have used one too. Put on one zero, their energies agreed within 0.13 meV per atom in nine of ten, but about one magnetic run in fifty ended in another state."}, "notes": ["The moments are spins alone, and a site's is that within a sphere whose radius is about 0.4 of its atom's shortest bond.", "A label such as O1 counts that element's sites, in the structure's order.", "r²SCAN binds monovalent Cu in oxides too weakly against divalent Cu and the metal, by about 0.1 eV for each Cu atom in our test against measurement. So it makes Cu₂O unstable against CuO and Cu, though the real one is stable."], "caution": "Some of these results are doubtful; see the notes after them.", "structure": {"origin_choice": 2, "cell": {"a": 3.996, "b": 9.348, "c": 3.156}, "sites": [["Cu", "4e", 0.25, 0.5868, 0.1704], ["Ni", "2a", 0.25, 0.25, 0.3691], ["O", "2b", 0.25, 0.75, 0.5341], ["O", "4e", 0.25, 0.0968, 0.8833]], "relaxed_in": "r²SCAN+U (U = 2.4 eV on Ni)", "starting_structure": "a calculated one from the Open Quantum Materials Database"}, "values": {"magnetic_order": "antiferromagnetic", "kind_of_order_is_decided_in_this_method": true, "net_moment_μB_per_formula_unit": 0.0, "site_moments_μB": {"Cu": [0.56, -0.56], "Ni": [1.65, -1.65], "O1": [0.15, -0.15]}, "list_of_orders": [{"order": "the ground state's order (spins opposed in half of the Cu–Cu pairs at 2.78 Å, half of the Cu–Ni pairs at 2.92 Å, none of the Cu–Cu pairs at 3.05 Å, none at 3.16 Å, all of the Cu–Ni pairs at 3.21 Å, all of the Cu–Cu pairs at 4.00 Å, all of the Ni–Ni pairs at 4.00 Å and all of the Cu–Ni pairs at 4.03 Å)", "energy_meV_per_magnetic_atom": -101}, {"order": "spins opposed in half of the Cu–Cu pairs at 2.78 Å, half of the Cu–Ni pairs at 2.92 Å, all of the Cu–Cu pairs at 3.05 Å, all at 3.16 Å, none of the Cu–Ni pairs at 3.21 Å, all of the Cu–Cu pairs at 4.00 Å, all of the Ni–Ni pairs at 4.00 Å and all of the Cu–Ni pairs at 4.03 Å", "energy_meV_per_magnetic_atom": -98}, {"order": "spins opposed in half of the Cu–Cu pairs at 2.78 Å, half of the Cu–Ni pairs at 2.92 Å, none of the Cu–Cu pairs at 3.05 Å, all at 3.16 Å, none of the Cu–Ni pairs at 3.21 Å, all of the Cu–Cu pairs at 4.00 Å, all of the Ni–Ni pairs at 4.00 Å and all of the Cu–Ni pairs at 4.03 Å", "energy_meV_per_magnetic_atom": -98}, {"order": "parallel spins (0.2 μB on Cu)", "energy_meV_per_magnetic_atom": 0}]}, "ground_state": {"method": "r²SCAN+U", "program": "dft", "energy_above_hull_meV_per_atom": 47}, "notes_on_the_results": {"notes": ["By their coarse meshes of k-points, the list's energies can be several meV off.", "Spins are opposed in half of the Cu–Cu pairs at 2.79 Å and in half of the Cu–Ni pairs at 2.90 Å. The pairs that O bridges at over 140° are Cu–O–Cu at 4.00 Å (169°) and 4.39 Å (164°), half opposed; Ni–O–Ni at 4.00 Å (163°), all opposed; and Cu–O–Ni at 4.04 Å (159°), all opposed.", "This is the lowest state found from 27 collinear starts. The list's distances and energies, per Cu or Ni atom, are from rougher runs with fewer k-points, on the structure relaxed from parallel spins. With the two compared states relaxed and with the full k-points, this state lies 107 meV per Cu or Ni atom below parallel spins. The list leaves out further states, from −93 up. In the list, the state at 0 is a metal.", "A run that starts from free atoms' orbitals, with high parallel spins, ends instead in a metal. Before DFT's relaxation, which may have begun from a structure that a learned potential had relaxed, that lies 3 meV per atom above the lowest state that a search of the orbitals finds.", "The crystal has moments on Cu, which has no U, and in our tests on such compounds the gap in r²SCAN+U was typically a third of HSE06's."]}}